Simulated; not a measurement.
{"formula": "YZrSn", "space_group": "P4/nmm", "property": "optical response and colour of a metal", "method": {"name": "r²SCAN", "program": "dft", "known_error": "In our tests on 21 metals, its reflectance near 633 nm missed the measured one by 4 percentage points in the median, but by 19 to 28 in copper, TiN and AuAl₂, and in an earlier test by 38 in VN."}, "notes": ["The spectrum is that of independent particles, without local fields or spin–orbit coupling. The free electrons' damping isn't calculated, but taken as 0.1 eV. The transitions between bands are smeared by 0.1 eV, and their lifetimes, which would smooth peaks and dips, are left out.", "A reflectance is a flat surface's at normal incidence, and the colour is that of its mirror reflection in daylight. They and ε are means over polarisations. The film is free-standing and has that mean ε, and the sunlight is AM1.5G. The sphere is far smaller than the wavelength, and a value for a range is a mean over photon energy.", "These are the figures of the magnetic order that is given, and can change much with that order. The plasma energy and colour can be far off if the moments are false.", "The lowest plasmon is taken as the first energy at which ε₁ rises through zero with an ε₂ under 2, or under 5 if that zero is sharp. The strongest peak of energy loss can lie far higher. Over 8 eV ε₁ often grazes zero, so the plasmon can be many eV wide, and another zero could have counted. Its energy hasn't been tested against measurement."], "caution": "The crystal's structure or ground state is in some doubt; see the notes after the results.", "values": {"unscreened_plasma_energy_of_free_electrons_eV": 2.66, "least_unscreened_plasma_energy_over_polarisations_eV": 1.49, "polarisation_of_plasmon_and_onset": "across c", "lowest_plasmon_eV": 14.45, "interband_onset_eV": null, "reflectance_percent": {"450 nm": 49, "550 nm": 53, "633 nm": 47, "650 nm": 47}, "permittivity_at_633_nm": {"ε1": 7.5, "ε2": 18}, "interband_ε2": {"0.5 eV": 36, "0.75 eV": 25, "1 eV": 18, "1.25 eV": 16, "1.5 eV": 19, "2 eV": 18, "3 eV": 10, "5 eV": 9.9}, "colour_CIELAB": {"L*": 77, "a*": -4, "b*": 3, "C*": 5}, "sunlight_absorbed_by_an_opaque_piece_percent": 51, "daylight_through_a_10_nm_film_percent": 23, "width_of_hyperbolic_range_eV": 0.0, "absorption_of_a_small_sphere_in_water_um2_per_um3": {"400 to 700 nm": 16, "700 to 1350 nm": 5.9}, "mean_interband_ε2_from_800_to_2500_nm": 21}, "structure": {"origin_choice": 2, "cell": {"a": 4.377, "c": 8.235}, "sites": [["Y", "2c", 0.25, 0.25, 0.3399], ["Zr", "2a", 0.75, 0.25, 0], ["Sn", "2c", 0.25, 0.25, 0.7337]], "relaxed_in": "r²SCAN", "starting_structure": "a calculated one from the Alexandria database"}, "ground_state": {"method": "r²SCAN", "program": "dft", "energy_above_hull_meV_per_atom": 0, "magnetic_order": "ferromagnetic", "kind_of_order_is_decided_in_this_method": false}, "notes_on_the_results": {"notes": ["The free electrons' plasma energy is 2.66 eV (3.1 across c and 1.5 along c). The plasmon is given for light polarised across c, where the crystal conducts best. That polarisation's ε₁ first rises through zero at 1.03 eV, but with an ε₂ of 18 that is too damped to count as a plasmon. The lowest zero that is sharp, or has little loss, is the plasmon at 14.45 eV.", "Up to 8 eV, the mean ε₂ of the transitions between bands has local peaks of 21 at 2.2 eV and 10 at 5.1 eV. For light polarised across c, the ε₂ of the transitions between bands is already over 1 at 0.3 eV, the lowest energy that is looked at, so no onset is given. A clear window, in which it stays under 1 just above the plasmon, is looked for only where the plasmon lies under 5 eV.", "At 633 nm, depending on the polarisation, it reflects 46% across c and 51% along c, a contrast of 5 points.", "Between 0.5 and 5 eV, a small sphere of it in water absorbs with its most prominent peak at 4.12 eV, where its cross-section for each volume is 46 μm² per μm³ and ε is 0.09 + 7.1i for the polarisation that absorbs most. The sphere's plasmon needs ε₁ near −3.5 and a small ε₂.", "From 5.14 eV to 5.99 eV, ε₁ is negative for one polarisation and positive for another, and that is the widest of several such stretches. But to count as hyperbolic it has to be larger in size than ε₂ in both, and no such range is 0.05 eV wide. Within that stretch it comes nearest at 5.28 eV, where ε is −1.1 + 9.3i across c and 3.0 + 8.8i along c.", "The remaining notes are on the crystal's structure and ground state.", "The magnetic order is undecided, since the lowest states are too close to rank with confidence. DFT often gives a metal weak moments that the real one lacks, so this one's may not be real."]}, "run_times": {"this_property": ["r²SCAN single point with independent-particle optics (6 atoms, 512 k-points, 64 empty bands, spin-polarised): 17 min on 4 vCPUs (AMD EPYC)."]}}